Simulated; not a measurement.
{"formula": "La2AuGa3", "space_group": "Fmmm", "property": "plasma frequency and Fermi velocity", "method": {"name": "r²SCAN", "program": "The DFT code and BoltzTraP2 26.3.1", "known_error": "In our tests on 28 metals, its plasma frequencies missed the measured ones by 13% in the median and were mostly too high, most of all in the magnets Fe and FeSn, at 1.7 and 2.6 times the measured."}, "notes": ["BoltzTraP2 interpolated the bands from 840 irreducible k-points. The sums over the Fermi surface are at 300 K, without spin–orbit coupling. The plasma frequency is Drude's, unscreened. All electrons are taken to have one mean free path λ, which isn't calculated. Correlations that make electrons heavier are left out."], "structure": {"cell": {"a": 8.478, "b": 8.876, "c": 15.341}, "sites": [["La", "8f", 0.25, 0.25, 0.25], ["La", "8g", 0.2375, 0, 0], ["Au", "8i", 0, 0, 0.168], ["Ga", "8i", 0, 0, 0.3378], ["Ga", "16m", 0, 0.2424, 0.4185]], "relaxed_in": "r²SCAN", "starting_structure": "a calculated one from the Alexandria database"}, "values": {"plasma_frequency_eV": 2.88, "rms_fermi_velocity_1e5_m_per_s": 3.35, "resistivity_times_mean_free_path_1e-16_ohm_m2": 23.1, "lowest_plasma_frequency_eV": 2.66, "highest_plasma_frequency_eV": 3.14, "resistivity_times_mean_free_path_along_best_axis_1e-16_ohm_m2": 17.0, "resistivity_times_mean_free_path_along_worst_axis_1e-16_ohm_m2": 32.8}, "ground_state": {"method": "r²SCAN", "program": "dft", "energy_above_hull_meV_per_atom": 37, "magnetic_order": "none"}, "notes_on_the_results": {"notes": ["The plasma frequency is 3.14 eV along a, 2.82 along b and 2.66 along c, with a root mean square of 2.88. On their own k-mesh, these sums have 0.68 states per eV and atom at the Fermi level.", "The resistivity times λ is 17.0 × 10⁻¹⁶ Ω m² along a, 24.8 along b and 32.8 along c, with a harmonic mean of 23.1."]}, "run_times": {"this_property": ["r²SCAN single point with band energies, 7 runs (12 atoms, 189 k-points): from 19 s (bands at 152 k-points) to 55 s (bands at 840 k-points) on 16 vCPUs, summing to 3.8 min.", "BoltzTraP2, band interpolation and Boltzmann transport, 4 runs (12 atoms, 8 bands): from 2 s (54 irreducible k-points) to 5 s (840 irreducible k-points) on 4 vCPUs (Intel Xeon), summing to 13 s.", "Together these used 62 vCPU-minutes."]}}